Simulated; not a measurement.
{"formula": "HfPdAl2", "space_group": "Cmcm", "property": "relaxed structure and formation energy", "method": {"name": "r²SCAN", "program": "dft", "known_error": "On alloys and other crystals with few anions or none in our tests, it missed measured formation enthalpies by 0.05 eV per atom and volumes by 1.5% on average. Its competing phases and elements may have used any of our builds. Put on one zero, their energies agreed within 0.13 meV per atom in nine of ten, but about one magnetic run in fifty ended in another state."}, "notes": ["A learned potential took the relaxation's first steps, and DFT finished it. No distortion of lower symmetry was looked for, except any that an order of spins or orbitals brings, so the crystal may be unstable against one.", "The values with spin–orbit coupling rest on a further run, with no atom moved. All the others leave it out.", "The hull is built from a list of measured and predicted phases of these elements, in the same method. Most of those were relaxed by a learned potential and then loosely by DFT, which in a few left the potential's cell as it was.", "In our tests the cohesive energies of 22 transition metals missed by 0.4 eV per atom on average, and a compound carries its elements' errors in proportion.", "The states at the Fermi level are averaged over about 0.1 eV.", "The formation energy is relative to hcp Hf, fcc Pd (ferromagnetic in r²SCAN, unlike the real metal; the moments lower that metal by about 10 meV per Pd atom) and fcc Al.", "Our list of phases has no other structure of this formula, so none was compared."], "values": {"formation_energy_eV_per_atom": -0.698, "energy_above_hull_meV_per_atom": 47, "cohesive_energy_eV_per_atom": 5.11, "band_gap_eV": 0.0, "states_at_fermi_level_per_eV_per_atom": 0.32, "unenhanced_sommerfeld_coefficient_mJ_per_K2_per_mol_of_atoms": 0.76, "density_g_per_cm3": 8.4, "volume_Å3_per_atom": 16.75, "magnetic_order": "none", "formation_energy_with_spin_orbit_eV_per_atom": -0.696, "band_gap_with_spin_orbit_eV": 0.0, "states_at_fermi_level_with_spin_orbit_per_eV_per_atom": 0.33, "dimensions_of_bonding": 3, "is_polar": false, "nearest_neighbours_Å": {"Pd–Al": 2.49, "Hf–Pd": 2.74}, "neighbours": {"Hf": "3 Pd (1 at 2.74 and 2 at 3.02 Å), 10 Al (4 at 2.92, 4 at 3.17 and 2 at 3.21 Å) and 2 Hf at 3.53 Å", "Pd": "6 Al (2 at 2.49 and 4 at 2.59 Å) and 3 Hf (1 at 2.74 and 2 at 3.02 Å)", "Al": "3 Pd (1 at 2.49 and 2 at 2.59 Å), 2 Al at 2.62 and 2.66 Å and 5 Hf (2 at 2.92, 2 at 3.17 and 1 at 3.21 Å) [2 more Al at 3.19 Å]"}, "shortest_distances_of_other_pairs_Å": {"Pd–Pd": 3.95}, "lowest_mixture_of_other_formulas": [{"formula": "Hf6Pd7Al16", "space_group": "Fm-3m", "share_of_atoms": 0.659, "formation_energy_eV_per_atom": -0.75, "structure_is_from": "the Materials Project"}, {"formula": "HfPdAl", "space_group": "P-62c", "share_of_atoms": 0.204, "formation_energy_eV_per_atom": -0.77, "structure_is_by_analogy": true}, {"formula": "Hf2PdAl3", "space_group": "P6_3/mmc", "share_of_atoms": 0.136, "formation_energy_eV_per_atom": -0.683, "structure_is_from": "the Materials Project"}], "energy_above_that_mixture_meV_per_atom": 47}, "structure": {"cell": {"a": 4.196, "b": 9.823, "c": 6.501}, "sites": [["Hf", "4c", 0, 0.0698, 0.25], ["Pd", "4c", 0, 0.7909, 0.25], ["Al", "8f", 0, 0.3683, 0.0488]], "relaxed_in": "r²SCAN", "before_relaxation": {"source": "a calculated one from the Alexandria database", "space_group": "Cmcm", "cell": {"a": 4.219, "b": 9.888, "c": 6.53}, "sites": [["Hf", "4c", 0, 0.0699, 0.25], ["Pd", "4c", 0, 0.7906, 0.25], ["Al", "8f", 0, 0.3693, 0.0485]]}}, "notes_on_the_results": {"notes": ["No lower state came from starting with parallel or opposed spins."]}, "run_times": {"relaxation_and_ground_state": ["The learned potential PET-MAD, first guess at the structure, which DFT may not use (8 atoms): 15 s on 4 vCPUs (AMD EPYC).", "r²SCAN single point, 8 runs (8 atoms): from 9 s (240 k-points, light settings) to 30 s (240 k-points, spin-polarised, light settings) on 4 vCPUs, summing to 2.2 min.", "r²SCAN single point, 4 runs (16 atoms, spin-polarised, light settings): from 11 s to 23 s (both of those: 120 k-points) on 16 vCPUs, summing to 60 s.", "r²SCAN relaxation, 2 runs (8 atoms): 11 s (288 k-points, 6 steps) and 14 s (750 k-points, 5 steps) on 16 vCPUs (AMD EPYC).", "r²SCAN single point with band energies (8 atoms, 320 k-points, bands at 286 k-points): 10 s on 16 vCPUs (AMD EPYC).", "r²SCAN single point with density of states (8 atoms, 162 k-points, 1,296-point k-mesh for the density of states): 8 s on 16 vCPUs (Intel Xeon).", "r²SCAN+SOC single point with density of states (8 atoms, 162 k-points, 1,296-point k-mesh for the density of states): 22 s on 16 vCPUs (AMD EPYC).", "Together these used 43 vCPU-minutes."]}}